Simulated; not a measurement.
{"formula": "C2H7GdO8S", "space_group": "P-1", "property": "one free layer's structure and bands, and the energy to peel it off the crystal", "method": {"name": "r²SCAN+rVV10, with HSE06 for the gap that is marked so", "program": "dft", "known_error": "Layers with moments or a Hubbard U are all but untested against measurement, and in our tests of r²SCAN+rVV10 on others its exfoliation energies lay within the wide scatter of measurements for three crystals and 35% under the one measurement for a fourth, the gaps of 11 monolayers were on average a fifth narrower than tunnelling spectra give on a substrate (which itself narrows them), and the ionisation energies of three dichalcogenides were within 0.15 eV of the usual values on a substrate, so that with the narrow gaps their affinities came out 0.4 to 0.6 eV too large, while wide-gap BN's ionisation energy was 1.5 eV too small. Those tests were all without HSE06."}, "notes": ["The layers touch through hydrogen atoms and may be held by hydrogen bonds, which hold none of the crystals in our tests.", "Here k is in the reciprocal vectors of the layer's cell.", "The layer's values leave out spin–orbit coupling.", "The free layer keeps the order of spins that it has within the crystal, and no other was tried.", "The shortest contact between the crystal's layers is H–O.", "The layer was relaxed with about 14 Å of vacuum between its images, keeping its symmetry, and wasn't tested for distortions or unstable vibrations. Its cell is converged to about 0.3% by its stress, with any steps made between relaxations in fixed cells.", "The space group and the ground state are the bulk crystal's, as are the sizes of the errors in the later notes, though their warnings about the method hold for the layer too.", "The remaining notes are on the crystal's structure and ground state.", "The gap in r²SCAN+rVV10 is typically 20 to 30% too narrow, by our tests.", "r²SCAN+rVV10 can choose the wrong magnetic order, or give one to a crystal that really has none."], "caution": "Some of these results are doubtful; see the notes after them.", "structure": {"free_layer": {"layer_group_in_its_standard_setting": "p-1", "cell": {"a": 6.592, "b": 6.814, "gamma": 106.87}, "columns": ["element", "x", "y", "height_Å", "moment_within_its_sphere_μB"], "atoms": [["Gd", 0.1028, 0.7829, -1.006, 6.88], ["Gd", 0.8972, 0.2171, 1.006, 6.88], ["H", 0.1084, 0.9778, -3.696, 0.0], ["H", 0.3412, 0.9563, -3.521, 0.0], ["H", 0.8673, 0.5421, -3.241, 0.0], ["H", 0.3416, 0.4841, -2.81, 0.0], ["H", 0.4413, 0.2688, -2.552, 0.0], ["H", 0.862, 0.3719, -2.169, 0.0], ["H", 0.5455, 0.502, -1.652, 0.0], ["H", 0.4545, 0.498, 1.652, 0.0], ["H", 0.138, 0.6281, 2.169, 0.0], ["H", 0.5587, 0.7311, 2.552, 0.0], ["H", 0.6584, 0.5159, 2.81, 0.0], ["H", 0.1327, 0.4579, 3.241, 0.0], ["H", 0.6589, 0.0437, 3.521, 0.0], ["H", 0.8916, 0.0222, 3.696, 0.0], ["C", 0.403, 0.3968, -2.079, 0.0], ["C", 0.2436, 0.3269, -0.996, 0.0], ["C", 0.7564, 0.6731, 0.996, 0.0], ["C", 0.597, 0.6032, 2.079, 0.0], ["O", 0.6091, 0.0341, -3.359, 0.0], ["O", 0.1893, 0.8945, -3.32, 0.0], ["O", 0.9498, 0.5019, -2.557, 0.0], ["O", 0.8098, 0.8479, -2.138, 0.0], ["O", 0.4662, 0.8499, -1.33, 0.0], ["O", 0.7588, 0.16, -1.217, 0.0], ["O", 0.1693, 0.1396, -0.697, -0.01], ["O", 0.1771, 0.4574, -0.351, -0.01], ["O", 0.8229, 0.5426, 0.351, -0.01], ["O", 0.8307, 0.8604, 0.697, -0.01], ["O", 0.2412, 0.84, 1.217, 0.0], ["O", 0.5338, 0.1501, 1.33, 0.0], ["O", 0.1902, 0.1521, 2.138, 0.0], ["O", 0.0502, 0.4981, 2.557, 0.0], ["O", 0.8107, 0.1055, 3.32, 0.0], ["O", 0.3909, 0.9659, 3.359, 0.0], ["S", 0.6595, 0.9718, -2.029, 0.0], ["S", 0.3405, 0.0282, 2.029, 0.0]], "relaxed_in": "r²SCAN+rVV10"}, "bulk_crystal": {"cell": {"a": 6.693, "b": 6.812, "c": 8.557, "alpha": 68.32, "beta": 89.84, "gamma": 72.83}, "sites": [["Gd", "2i", 0.1185, 0.1477, 0.1323], ["H", "2i", 0.0724, 0.5206, 0.7108], ["H", "2i", 0.1155, 0.2962, 0.4268], ["H", "2i", 0.1759, 0.8188, 0.5069], ["H", "2i", 0.4036, 0.8159, 0.4486], ["H", "2i", 0.485, 0.3135, 0.2804], ["H", "2i", 0.4139, 0.4716, 0.8381], ["H", "2i", 0.4531, 0.5514, 0.3354], ["C", "2i", 0.2614, 0.6148, 0.1147], ["C", "2i", 0.4574, 0.4915, 0.2336], ["O", "2i", -0.0032, 0.6811, 0.6589], ["O", "2i", 0.1624, 0.9722, 0.7368], ["O", "2i", 0.1722, 0.8196, 0.0809], ["O", "2i", 0.1811, 0.5199, 0.0401], ["O", "2i", 0.21, 0.2406, 0.8457], ["O", "2i", 0.2524, 0.8747, 0.4119], ["O", "2i", 0.3166, 0.2502, 0.5743], ["O", "2i", 0.4885, 0.0513, 0.1681], ["S", "2i", 0.3005, 0.1014, 0.7473]], "relaxed_in": "r²SCAN+rVV10", "starting_structure": "a calculated one from the Materials Project"}}, "values": {"exfoliation_energy_meV_per_Å2": 31.0, "exfoliation_energy_meV_per_atom": 36, "exfoliation_energy_without_relaxing_the_layer_meV_per_Å2": 46.4, "layer_band_gap_eV": 4.69, "layer_gap_is_direct": null, "layer_least_direct_gap_within_one_spin_eV": 4.74, "layer_least_direct_gap_at": "a point near k = (0.42, −0.43)", "layer_band_gap_hse06_eV": 6.76, "layer_ionisation_energy_eV": 6.91, "layer_electron_affinity_eV": 2.22, "layer_magnetic_order": "ferromagnetic", "layer_net_moment_μB_per_formula_unit": 7.0, "layer_thickness_between_outermost_nuclei_Å": 7.39, "layer_strain_when_freed_percent": {"least": -1.5, "greatest": 0.2}, "layer_spacing_in_the_crystal_Å": 7.89, "shortest_contact_between_layers_Å": 1.72}, "ground_state": {"method": "r²SCAN+rVV10", "program": "dft", "energy_above_hull_meV_per_atom": 31, "magnetic_order": "ferromagnetic", "kind_of_order_is_decided_in_this_method": false}, "notes_on_the_results": {"notes": ["The layer changes its shape when it's freed, with atoms moving by up to 1.4 Å.", "The layer's gap comes out indirect, with its valence top at k = (0.5, 0) and its conduction bottom at k = (0, 0.5), but by under 0.1 eV, too little for the method to settle.", "In HSE06, by the DFT code, at the same positions and without spin–orbit coupling, the layer's gap is 6.76 eV. The crystal's gap in HSE06 is 6.77 eV.", "The remaining notes are on the crystal's structure and ground state.", "The magnetic order is undecided, since the lowest states are too close to rank with confidence."]}, "run_times": {"this_property": ["r²SCAN+rVV10 single point, 12 runs (38 atoms, spin-polarised): from 19 s (4×4×4 k-mesh) to 29 s (16 k-points, cell with vacuum) on 16 vCPUs (AMD EPYC), summing to 4.4 min.", "r²SCAN+rVV10 relaxation in a fixed cell, 8 runs (38 atoms, spin-polarised): from 40 s (16 k-points, cell with vacuum, 7 steps) to 78 s (16 k-points, cell with vacuum, 8 steps) on 16 vCPUs (AMD EPYC), summing to 7.0 min.", "r²SCAN+rVV10 single point with band energies, 2 runs (38 atoms, 16 k-points, spin-polarised, cell with vacuum): 53 s (bands at 67 k-points) and 89 s (bands at 58 k-points) on 16 vCPUs (AMD EPYC).", "HSE06 single point with band energies (38 atoms, 9 k-points, bands at 4 k-points, spin-polarised, cell with vacuum): 59 s on 32 vCPUs (AMD EPYC).", "HSE06 single point with band energies (38 atoms, 18 k-points, bands at 4 k-points, spin-polarised): 59 s on 16 vCPUs (AMD EPYC).", "Together these used 4.4 vCPU-hours."]}}